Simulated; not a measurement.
{"formula": "CaMnCuC", "space_group": "P4/nmm", "property": "relaxed structure and formation energy", "method": {"name": "r²SCAN", "program": "dft", "known_error": "On magnetic metals in our tests, it missed measured formation enthalpies by 0.08 eV per atom and volumes by 2% on average. Its competing phases and elements may have used any of our builds. Put on one zero, their energies agreed within 0.13 meV per atom in nine of ten, but about one magnetic run in fifty ended in another state."}, "notes": ["A learned potential took the relaxation's first steps, and DFT finished it. No distortion of lower symmetry was looked for, except any that an order of spins or orbitals brings, so the crystal may be unstable against one.", "The hull is built from a list of measured and predicted phases of these elements, in the same method. Most of those were relaxed by a learned potential and then loosely by DFT, which in a few left the potential's cell as it was.", "In our tests the cohesive energies of 22 transition metals missed by 0.4 eV per atom on average, and a compound carries its elements' errors in proportion.", "The states at the Fermi level are averaged over about 0.1 eV.", "Our list of phases has no other structure of this formula, so none was compared.", "r²SCAN can give a metal moments that are too large, or that the real one lacks, and can choose the wrong order."], "caution": "Some of these results are doubtful; see the notes after them.", "values": {"formation_energy_eV_per_atom": -0.032, "energy_above_hull_meV_per_atom": 152, "cohesive_energy_eV_per_atom": 4.24, "band_gap_eV": 0.0, "states_at_fermi_level_per_eV_per_atom": 0.35, "unenhanced_sommerfeld_coefficient_mJ_per_K2_per_mol_of_atoms": 0.82, "density_g_per_cm3": 4.79, "volume_Å3_per_atom": 14.8, "magnetic_order": "ferromagnetic", "kind_of_order_is_decided_in_this_method": false, "net_moment_μB_per_formula_unit": 2.03, "dimensions_of_bonding": 3, "is_polar": false, "nearest_neighbours_Å": {"Mn–C": 2.0, "Cu–Cu": 2.41, "Ca–C": 2.86}, "neighbours": {"Ca": "4 C at 2.86 Å, 4 Cu at 3.04 Å and 4 Mn at 3.09 Å", "Mn": "4 C at 2.00 Å, 4 Mn at 2.41 Å and 4 Ca at 3.09 Å [MnC₄ tetrahedron, angles 106 to 117°]", "Cu": "4 Cu at 2.41 Å and 4 Ca at 3.04 Å", "C": "4 Mn at 2.00 Å and 4 Ca at 2.86 Å"}, "shortest_distances_of_other_pairs_Å": {"Ca–Ca": 3.41}, "lowest_mixture_of_other_formulas": [{"formula": "Ca2C3", "space_group": "C2/m", "share_of_atoms": 0.417, "formation_energy_eV_per_atom": -0.28, "structure_is_from": "our own calculations"}, {"formula": "Mn2Cu", "space_group": "I4/mmm", "share_of_atoms": 0.375, "formation_energy_eV_per_atom": -0.118, "structure_is_from": "our own calculations"}, {"formula": "CaCu", "space_group": "P2_1/m", "share_of_atoms": 0.146, "formation_energy_eV_per_atom": -0.108, "structure_is_from": "the Materials Project"}, {"formula": "CaCu5", "space_group": "P6/mmm", "share_of_atoms": 0.062, "formation_energy_eV_per_atom": -0.115, "structure_is_from": "the Materials Project"}], "energy_above_that_mixture_meV_per_atom": 152}, "structure": {"origin_choice": 2, "cell": {"a": 3.41, "c": 10.182}, "sites": [["Ca", "2c", 0.25, 0.25, 0.2531], ["Mn", "2a", 0.75, 0.25, 0], ["Cu", "2b", 0.75, 0.25, 0.5], ["C", "2c", 0.25, 0.25, 0.8982]], "relaxed_in": "r²SCAN", "before_relaxation": {"source": "a calculated one from the Alexandria database", "space_group": "P4/nmm", "origin_choice": 2, "cell": {"a": 3.479, "c": 10.059}, "sites": [["Ca", "2c", 0.25, 0.25, 0.2493], ["Mn", "2a", 0.75, 0.25, 0], ["Cu", "2b", 0.75, 0.25, 0.5], ["C", "2c", 0.25, 0.25, 0.9103]]}}, "notes_on_the_results": {"notes": ["Through its 4 C, Ca shares edges with 4 Ca and 4 Mn, and corners with 4 Ca (Ca–C–Ca 115°) and 8 Mn. Through its 4 C, Mn shares edges with 4 Ca and 4 Mn, and corners with 8 Ca and 4 Mn (Mn–C–Mn 117°). That count leaves out Cu.", "The formation energy is relative to fcc Ca, antiferromagnetic δ-Mn (lower in r²SCAN than its usual form), fcc Cu and graphite.", "The magnetic order is undecided, since the lowest states are too close to rank with confidence."]}, "run_times": {"relaxation_and_ground_state": ["The learned potential PET-OMat, first guess at the structure, which DFT may not use (8 atoms): 7 s on 4 vCPUs (AMD EPYC).", "r²SCAN single point, 15 runs: from 6 s (8 atoms, 384 k-points, light settings) to 47 s (16 atoms, 196 k-points, spin-polarised, light settings) on 4 vCPUs, summing to 5.6 min.", "r²SCAN single point, 11 runs (spin-polarised): from 13 s (16 atoms, 200 k-points, light settings) to 34 s (32 atoms, 128 k-points, light settings) on 16 vCPUs, summing to 3.6 min.", "r²SCAN relaxation, 4 runs (spin-polarised): from 10 s (8 atoms, 800 k-points, 4 steps) to 79 s (16 atoms, 243 k-points, 10 steps) on 16 vCPUs (AMD EPYC), summing to 2.1 min.", "r²SCAN single point (32 atoms, 128 k-points, spin-polarised, light settings): 47 s on 16 vCPUs (Intel Xeon).", "r²SCAN single point with band energies (8 atoms, 800 k-points, bands at 196 k-points, spin-polarised): 13 s on 16 vCPUs (AMD EPYC).", "Together these used 2.2 vCPU-hours."]}}